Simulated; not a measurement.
{"formula": "Pt2VGa", "space_group": "P4/mmm", "property": "magnetic ordering temperature, exchange couplings and magnons", "method": {"name": "r²SCAN linear response, with a classical Monte Carlo", "program": "The DFT code and UppASD 6.0.2"}, "notes": ["The spins are turned slightly, with all the electrons free to relax, and the energy is mapped on E = −Σ J e·e over pairs of unit vectors, so a positive J favours parallel spins.", "The Curie–Weiss temperature is much rougher than an ordering temperature, and can have the wrong sign where couplings compete.", "A coupling's neighbours are the number of such pairs that an atom of its first site has, on average.", "The values leave out spin–orbit coupling.", "The remaining notes are on the crystal's structure and ground state.", "r²SCAN can give a metal moments that are too large, or that the real one lacks, and can choose the wrong order."], "caution": "Some of these results are doubtful; see the notes after them.", "structure": {"cell": {"a": 2.801, "c": 7.451}, "sites": [["Pt", "2g", 0, 0, 0.2585], ["V", "1c", 0.5, 0.5, 0], ["Ga", "1d", 0.5, 0.5, 0.5]], "relaxed_in": "r²SCAN", "starting_structure": "a calculated one from the Alexandria database"}, "values": {"neel_temperature_K": 788, "mean_field_temperature_K": 1190, "curie_weiss_temperature_K": -1120, "model_keeps_the_order": true, "magnon_bandwidth_meV": 348, "fastest_magnon_speed_km_per_s": 110, "slowest_magnon_speed_km_per_s": 85, "mean_spins_with_what_they_induce_μB": {"V": 2.01}, "chief_couplings": [{"pair": "V–V", "distance_Å": 2.8, "neighbours": 4, "spins": "opposed", "J_meV": -72.2}, {"pair": "V–V", "distance_Å": 3.96, "neighbours": 4, "spins": "parallel", "J_meV": -10.3}, {"pair": "V–V", "distance_Å": 5.6, "neighbours": 4, "spins": "parallel", "J_meV": 7.9}, {"pair": "V–V", "distance_Å": 9.32, "neighbours": 8, "spins": "parallel", "J_meV": 1.7}]}, "ground_state": {"method": "r²SCAN", "program": "dft", "energy_above_hull_meV_per_atom": 70, "magnetic_order": "antiferromagnetic"}, "notes_on_the_results": {"notes": ["In this calculation it is a metal.", "All of one atom's couplings add up to: V +307 meV. In such a sum each counts as positive where it favours this order. The model fades them out between 12 and 24 Å, and each sum is of the faded ones, though the chief couplings are given whole. In the model, parallel spins lie 298 meV per spin above this order, with the structure held.", "In the model this order is stable against every small turn, so no spiral, canting or other order lies lower.", "The magnons are from linear spin-wave theory without anisotropy. The higher magnons would be broadened by the electrons' spin flips.", "The response is on a k-mesh of 1,183 points, with a smearing of 0.1 eV.", "A metal's distant couplings converge slowly. In our test on 142 metals of up to 16 atoms, by the force theorem, a k-mesh 1.5 times as fine, with the couplings faded out by 36 Å, changed the mean-field temperature by a median 1%. It changed those stiffnesses and magnon speeds that we would give as values by a median 3%, and one in ten by over 14%, and it reversed the order's stability against small turns in 9 of the metals."]}, "run_times": {"this_property": ["r²SCAN single point (8 atoms, 128 k-points, spin-polarised, light settings): 12 s on 4 vCPUs (Intel Xeon).", "r²SCAN single point with exchange couplings (8 atoms, 1,183 k-points, spin-polarised): 16 min on 4 vCPUs (Intel Xeon).", "UppASD, classical Heisenberg Monte Carlo temperature scan with the model's ground state and spin waves (2 spins and 1,006 couplings per cell, supercells of some thousands of spins): 6.6 min on 2 vCPUs (AMD EPYC).", "Together these used 79 vCPU-minutes."]}}